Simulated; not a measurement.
{"formula": "NiTiO3", "space_group": "R-3", "property": "the electronic and static permittivities, Born charges and optical vibrations at Γ", "method": {"name": "the dielectric response, starting from the crystal as relaxed in PBE", "program": "our DFT code", "run_in": "PBE", "as_run": ["Our DFT code calculated the response to a field and the vibrations at Γ by perturbation theory in PBE, for the relaxed crystal, in its magnetic order."], "by_quantity": ["birefringence: PBE, of the electrons alone, at long wavelengths; in size", "refractive index: PBE, of the electrons alone, at long wavelengths"], "in_general": "Perturbation theory gives the electronic permittivity and, except in most magnets, the Born charges. Where it can't take the ground state's functional, another stands in. Harmonic vibrations give the ions' part. Against measurements, r²SCAN's electronic permittivity was typically 5% off (HSE06's 2%), at worst 31% high or 66% low, and the top frequency 3%. Across 120 crystals, r²SCAN's static permittivity was typically 4% off below 20, and 21% above. Our DFT code gives the electrons' response and force constants. A repeat uses VASP. Our own scripts take slopes where runs give only forces or Berry phases, impose symmetry and sum rules, find the modes, and apply Gonze and Lee's formulas.", "caveats": ["In our tests r²SCAN's ε∞ was 7% above measurement in GaAs, but 29% in Cu₂O, whose band edge has d states."]}, "notes": ["Our DFT code calculated the response to a field and the vibrations at Γ by perturbation theory in PBE, for the relaxed crystal, in its magnetic order."], "caution": "Some of these results are doubtful; see the notes after them.", "structure": {"cell": {"a": 5.057, "c": 13.836}, "sites": [["Ni", "6c", 0, 0, 0.1519], ["Ti", "6c", 0, 0, 0.3576], ["O", "18f", 0.0126, 0.6979, 0.2526]], "relaxed_in": "PBE", "starting_structure": "a measured one from the Crystallography Open Database"}, "values": {"electronic_permittivity": 8.27, "static_permittivity": 23.3, "refractive_index": 2.876, "birefringence": 0.137, "lowest_optical_vibration_at_Γ_in_cm⁻¹": 183, "highest_vibration_at_Γ_without_the_longitudinal_shift_in_cm⁻¹": 647, "highest_vibration_at_Γ_with_the_longitudinal_shift_in_cm⁻¹": 682}, "notes_on_the_results": {"notes": ["Electronic permittivity ε∞, with the ions held: 8.53 in the plane of a and b and 7.75 along c, with a mean of 8.27. Well below the gap and above the vibrations, the mean gives a refractive index of 2.876, and the birefringence is 0.137, with the lower index for a field along c. In PBE, whose gaps are usually too narrow, the least direct gap is only 1.27 eV, so the index and the figures that follow from it may be too large. In our tests r²SCAN's ε∞ was 7% above measurement in GaAs, but 29% in Cu₂O, whose band edge has d states.", "Born charges in e, as means over directions: Ni +2.06, Ti +5.36 (principal values +4.23, +5.93 and +5.93), O −2.47 (principal values −3.80, −2.36 and −1.26).", "Static permittivity, with the ions free and the cell held: 26.4 in the plane of a and b and 17.1 along c, with a mean of 23.3. Of the 15.0 that the ions add to the mean, 6.69 comes from the vibration at 287 cm⁻¹ (kinetic energy 78% O and 19% Ni), 2.51 from that at 515 cm⁻¹ (86% O and 14% Ti) and 1.43 from that at 274 cm⁻¹ (56% Ni and 39% O). The lowest vibration that adds 0.1 or more is at 220 cm⁻¹ (48% Ti, 41% Ni and 11% O), and adds 1.31. The polar vibrations' mean frequency, weighted by what each adds and taken over inverse squares, is 312 cm⁻¹.", "Optical vibrations at Γ, without the longitudinal shift, run from 183 to 647 cm⁻¹, and number 27. The lowest one's kinetic energy is 82% Ni and 17% Ti, and the highest one's 98% O. With the field that a long polar wave brings, the highest frequency in any direction is 682 cm⁻¹, and that vibration's kinetic energy is 84% O and 15% Ti."], "on_the_method": {"caveats": ["In PBE, whose gaps are usually too narrow, the least direct gap is only 1.27 eV, so the index and the figures that follow from it may be too large."]}}, "run_times": {"this_calculation": ["Our DFT code, PBE DFPT Γ-point phonons, permittivity and Born charges with their ground state (10 atoms, 6×6×6 k-mesh, 6×6×6 k-mesh for the field's response in a reduced basis, spin-polarised): 13 min on 16 vCPUs (Intel Xeon)."]}}